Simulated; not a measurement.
{"material": "amorphous SiO₂/largely crystalline HfO₂ with an oxide layer of Sm", "family": "dipole layers between amorphous silica and largely crystalline hafnia", "design": {"dopant": "Sm", "codopant": null, "share": 50}, "added_cations_1e14_per_cm2": {"Sm": 7.26}, "method": "Learned potentials made this structure. NEP89 quenched the two films, and PET-MAD relaxed them, and then, with every mass set to 25 u, melted the middle of the stack at 5000 K, held it at 3200 K for 4.5 ps, cooled it to 1400 K in 9 ps and then to 100 K, and relaxed it. r²SCAN in our DFT code at 500 eV (PAW, Γ point, dipole correction) then relaxed it for up to 12 steps, towards 0.12 eV/Å. Atoms tagged 0 stayed where the potentials put them, and those tagged 2 moved as one body. The undoped stacks' and crystalline oxides' values were calculated beforehand in our DFT code, with the same PAW files. A threshold shift is the vacuum step of a blank, which is the same stack with a layer of HfO₂, less this stack's. The learned potential is poor for open 4f shells, so it melted Y in place of Sm, and only the DFT relaxation tells the two apart. There Sm is trivalent, with its 4f electrons held in the core, so their levels are left out of the gap.", "check_against_measurements": "This method missed its check: for six elements, differences between mean shifts were 0.32 V off, where 0.25 was allowed and predicting no change gives 0.44. That supports a large change's direction, and not its size. The other quantities are unchecked. No measured shift was compared for Sm.", "limits": "There is no silicon channel, gate metal or fixed charge, and the layer was put at the interface by hand. The potentials have no explicit long-range electrostatics. PET-MAD's energies favour large dipoles more than r²SCAN's do, so it probably exaggerates differences between layers. The slab's free faces can set its gap. The melt's height is fixed by an assumed volume for each oxide, which the added thickness mostly repeats.", "note": "This is one small glass. Its step scatters from glass to glass by 0.6 to 1.2 V, depending on the layer, so only the mean of many is a prediction. A state's shares are as our DFT code divides it among the atoms, and another division would give other shares.", "caution": "Some of these results are doubtful; see the notes after them.", "zero_of_the_shifts": "The blank only adds HfO₂ to HfO₂, which should shift nothing, yet its vacuum step lies 0.26 ± 0.05 V from that of the stack with no layer, for an unknown cause. So the zero of these shifts is unsure by about that much, and those from the blank were mostly more negative than the measured ones.", "threshold_shift_of_all_cells_V": {"mean": -0.612, "standard_error": 0.08, "cells": 127, "mean_from_the_stack_with_no_layer": -0.344}, "r2SCAN": {"vacuum_step_hafnia_less_silica_eV": -0.407, "slab_gap_eV": 4.413, "highest_filled_state_shares": {"O": 0.95, "Si": 0.0, "Hf": 0.04, "Sm": 0.01}, "lowest_empty_state_shares": {"O": 0.68, "Si": 0.16, "Hf": 0.04, "Sm": 0.12}, "threshold_shift_V": -1.164, "largest_force_left_eV_per_angstrom": 0.092, "dopants": {"Sm": {"effective_coordination_number": 5.76, "oxygen_bond_angstrom": 2.332, "share_of_its_oxygens_on_Si": 0.36, "share_of_its_oxygens_on_Hf": 0.7}}, "Si_O_Si_bridges": 42, "oxygens_on_one_Si": 12, "O_O_bonds": 0}, "structure_from_the_learned_potentials": {"cell_angstrom": [10.5, 10.5, 28.0], "elements": "O Si Si O O Si Si O O Si O O O O O O Si Si O O O O O Si O O O O O Si O O Si Si Si O O O O O Si O Si O O Si O Si O O O O O O Si Si Si O Si O Si O O O O O Si Si Si O O O O O O O Hf O O Hf Hf O Hf O Hf O O Hf O O O Hf O O Hf O Hf O O Hf O O O O Hf O O O Hf Hf O O O Hf O Hf O Hf O O O Hf O Hf O Hf O O O Hf O O Hf O O Hf O Hf O O O Hf O O Sm Sm Sm Sm O Sm O O O O O Sm O Sm O O Sm O O O", "tags": "01110110100100100000110011110000010110001101001101000110001101001101100012212112121121211212222111121122221221122221211121122112121112212211212211111111111111111111", "positions_angstrom": [[3.617, 1.126, 7.224], [0.5, 0.811, 11.407], [8.132, 1.495, 11.605], [5.718, 2.839, 10.062], [2.63, 7.328, 5.398], [8.445, 4.534, 12.136], [4.195, 2.768, 10.792], [6.095, 4.151, 5.635], [6.647, 1.381, 17.219], [1.507, 3.139, 6.02], [9.418, 0.23, 5.851], [1.989, 8.201, 9.871], [2.141, 4.634, 5.781], [0.182, 6.115, 5.843], [5.86, 6.468, 10.814], [10.441, 2.784, 5.688], [6.279, 2.517, 5.825], [1.749, 6.162, 6.174], [7.219, 9.412, 6.703], [8.988, 1.961, 7.774], [3.429, 4.099, 11.135], [9.579, 1.052, 12.189], [2.459, 2.173, 5.124], [8.832, 9.543, 6.804], [7.861, 3.045, 11.825], [4.101, 6.546, 12.913], [6.068, 8.461, 12.772], [0.592, 5.077, 10.152], [9.32, 8.074, 6.408], [2.61, 7.685, 8.493], [4.846, 8.746, 6.164], [6.202, 2.205, 7.424], [6.778, 5.261, 6.625], [7.593, 6.45, 14.22], [9.443, 6.507, 6.779], [0.155, 1.152, 9.828], [7.133, 0.491, 12.401], [1.699, 2.822, 7.615], [9.465, 6.393, 8.411], [7.808, 2.2, 5.373], [1.062, 8.197, 11.206], [4.456, 8.362, 10.861], [3.26, 8.761, 5.941], [10.178, 7.481, 10.768], [5.09, 1.649, 5.108], [9.194, 1.832, 6.15], [3.248, 1.729, 9.795], [2.575, 6.616, 13.614], [9.324, 9.931, 8.303], [8.569, 5.387, 10.755], [3.969, 6.852, 8.807], [2.619, 8.9, 7.419], [6.53, 4.688, 8.125], [0.86, 9.755, 11.594], [5.179, 7.35, 12.048], [3.077, 2.262, 8.251], [6.088, 8.315, 7.07], [6.265, 6.781, 6.58], [9.854, 6.059, 9.977], [1.74, 7.513, 12.516], [3.602, 1.123, 5.593], [1.545, 1.808, 12.087], [8.343, 5.433, 6.28], [1.749, 6.509, 7.781], [4.462, 1.876, 12.112], [9.857, 4.406, 12.905], [5.746, 3.326, 8.502], [9.285, 0.912, 8.975], [5.149, 7.409, 9.693], [5.972, 8.356, 8.703], [3.092, 10.142, 5.091], [4.138, 3.494, 8.351], [9.171, 1.067, 17.23], [0.338, 8.12, 20.886], [0.387, 9.871, 22.841], [8.97, 2.826, 15.444], [1.753, 9.869, 21.366], [1.208, 2.54, 14.919], [1.375, 8.072, 17.274], [7.002, 2.862, 21.384], [10.488, 8.13, 18.769], [5.59, 1.117, 20.896], [7.89, 9.535, 13.74], [4.265, 3.027, 18.735], [9.593, 4.613, 22.476], [8.564, 5.912, 15.393], [8.445, 9.867, 22.906], [0.212, 4.576, 18.782], [1.419, 4.814, 17.015], [8.113, 4.612, 21.097], [3.808, 0.68, 17.94], [7.001, 6.363, 21.384], [3.188, 9.867, 22.9], [8.447, 6.366, 22.906], [1.752, 2.868, 21.363], [6.341, 9.85, 19.116], [5.449, 7.943, 18.778], [8.406, 7.657, 13.531], [9.446, 2.818, 19.014], [7.005, 9.864, 21.38], [1.48, 9.891, 19.226], [4.074, 4.968, 16.915], [5.631, 2.862, 22.856], [5.586, 4.612, 20.898], [1.751, 6.369, 21.366], [2.868, 8.12, 21.082], [9.18, 8.035, 17.174], [8.116, 8.114, 21.092], [9.592, 8.115, 22.476], [5.363, 4.663, 18.714], [6.767, 6.289, 19.219], [5.587, 8.108, 20.897], [8.446, 2.862, 22.909], [9.594, 1.116, 22.475], [5.632, 6.361, 22.857], [2.491, 9.842, 17.321], [0.336, 4.618, 20.884], [5.45, 1.325, 18.786], [4.05, 9.992, 13.283], [9.393, 9.839, 19.045], [0.389, 2.868, 22.841], [10.247, 1.308, 15.52], [6.781, 2.991, 19.248], [4.335, 4.616, 22.478], [5.631, 9.865, 22.847], [2.707, 6.478, 17.462], [1.536, 6.303, 19.187], [2.87, 1.117, 21.08], [9.484, 6.339, 19.04], [4.335, 8.116, 22.478], [2.902, 10.244, 15.461], [6.685, 4.496, 17.072], [0.021, 1.046, 18.851], [2.866, 4.621, 21.082], [0.388, 6.366, 22.842], [8.149, 6.346, 17.47], [0.341, 1.122, 20.884], [4.336, 1.115, 22.476], [1.145, 0.999, 17.1], [1.474, 2.888, 19.146], [8.118, 1.115, 21.089], [8.086, 2.867, 17.487], [3.189, 2.868, 22.893], [3.189, 6.37, 22.897], [1.388, 4.082, 11.827], [4.663, 8.714, 14.993], [7.789, 9.788, 17.278], [10.416, 4.538, 15.138], [6.085, 6.64, 14.799], [5.128, 10.376, 11.63], [1.85, 5.188, 13.715], [9.468, 10.219, 14.678], [3.985, 8.359, 17.358], [4.1, 2.776, 15.232], [8.056, 1.05, 10.035], [2.777, 2.841, 17.101], [6.696, 9.676, 15.224], [5.345, 4.526, 15.271], [6.637, 7.806, 17.238], [7.333, 5.198, 13.149], [3.068, 1.379, 13.92], [4.165, 6.354, 18.97], [9.332, 4.584, 17.279], [2.93, 7.132, 15.107]]}, "structure_after_r2SCAN": {"cell_angstrom": [10.5, 10.5, 28.0], "elements": "O Si Si O O Si Si O O Si O O O O O O Si Si O O O O O Si O O O O O Si O O Si Si Si O O O O O Si O Si O O Si O Si O O O O O O Si Si Si O Si O Si O O O O O Si Si Si O O O O O O O Hf O O Hf Hf O Hf O Hf O O Hf O O O Hf O O Hf O Hf O O Hf O O O O Hf O O O Hf Hf O O O Hf O Hf O Hf O O O Hf O Hf O Hf O O O Hf O O Hf O O Hf O Hf O O O Hf O O Sm Sm Sm Sm O Sm O O O O O Sm O Sm O O Sm O O O", "tags": "01110110100100100000110011110000010110001101001101000110001101001101100012212112121121211212222111121122221221122221211121122112121112212211212211111111111111111111", "positions_angstrom": [[3.617, 1.126, 7.224], [0.526, 0.84, 11.378], [8.177, 1.607, 11.622], [5.743, 2.831, 10.05], [2.63, 7.328, 5.398], [8.445, 4.656, 12.172], [4.216, 2.854, 10.78], [6.095, 4.151, 5.635], [6.668, 1.576, 17.338], [1.507, 3.139, 6.02], [9.418, 0.23, 5.851], [1.99, 8.203, 9.869], [2.141, 4.634, 5.781], [0.182, 6.115, 5.843], [5.856, 6.507, 10.84], [10.441, 2.784, 5.688], [6.279, 2.517, 5.825], [1.749, 6.162, 6.174], [7.219, 9.412, 6.703], [8.988, 1.961, 7.774], [3.486, 4.221, 11.032], [9.64, 1.188, 12.172], [2.459, 2.173, 5.124], [8.832, 9.543, 6.804], [7.888, 3.156, 11.842], [4.144, 6.744, 12.978], [6.209, 8.57, 12.666], [0.544, 5.059, 10.112], [9.32, 8.074, 6.408], [2.61, 7.685, 8.493], [4.846, 8.746, 6.164], [6.202, 2.205, 7.424], [6.778, 5.261, 6.625], [7.626, 6.587, 14.284], [9.443, 6.507, 6.779], [0.188, 1.161, 9.793], [7.188, 0.623, 12.437], [1.699, 2.822, 7.615], [9.465, 6.393, 8.411], [7.808, 2.2, 5.373], [1.062, 8.215, 11.207], [4.454, 8.4, 10.852], [3.26, 8.761, 5.941], [10.189, 7.491, 10.761], [5.09, 1.649, 5.108], [9.194, 1.832, 6.15], [3.281, 1.755, 9.803], [2.61, 6.716, 13.652], [9.324, 9.931, 8.303], [8.537, 5.474, 10.771], [3.969, 6.852, 8.807], [2.619, 8.9, 7.419], [6.53, 4.688, 8.125], [0.805, 9.77, 11.566], [5.237, 7.462, 12.059], [3.077, 2.262, 8.251], [6.088, 8.315, 7.07], [6.265, 6.781, 6.58], [9.836, 6.078, 9.977], [1.742, 7.562, 12.529], [3.602, 1.123, 5.593], [1.614, 1.791, 12.043], [8.343, 5.433, 6.28], [1.749, 6.509, 7.781], [4.476, 2.04, 12.145], [9.857, 4.558, 12.935], [5.746, 3.326, 8.502], [9.298, 0.918, 8.979], [5.138, 7.423, 9.708], [5.972, 8.356, 8.703], [3.092, 10.142, 5.091], [4.138, 3.494, 8.351], [9.232, 1.254, 17.379], [0.396, 8.262, 21.033], [0.444, 10.014, 22.988], [8.972, 2.974, 15.566], [1.81, 10.012, 21.513], [1.188, 2.661, 14.966], [1.432, 8.2, 17.411], [7.059, 3.005, 21.531], [10.546, 8.259, 18.914], [5.648, 1.26, 21.043], [7.937, 9.657, 13.754], [4.339, 3.162, 18.905], [9.651, 4.756, 22.623], [8.496, 6.015, 15.512], [8.503, 10.009, 23.053], [0.261, 4.719, 18.938], [1.472, 4.967, 17.176], [8.17, 4.755, 21.244], [3.871, 0.792, 18.073], [7.059, 6.506, 21.531], [3.246, 10.01, 23.047], [8.505, 6.509, 23.053], [1.81, 3.011, 21.51], [6.379, 9.983, 19.23], [5.495, 8.078, 18.912], [8.495, 7.775, 13.634], [9.505, 2.967, 19.181], [7.062, 10.007, 21.527], [1.549, 10.036, 19.358], [4.156, 5.117, 17.048], [5.689, 3.005, 23.004], [5.643, 4.755, 21.045], [1.809, 6.512, 21.513], [2.925, 8.262, 21.229], [9.251, 8.121, 17.3], [8.173, 8.257, 21.24], [9.649, 8.258, 22.623], [5.416, 4.808, 18.88], [6.82, 6.444, 19.365], [5.645, 8.251, 21.044], [8.504, 3.005, 23.056], [9.651, 1.259, 22.622], [5.69, 6.504, 23.004], [2.533, 9.975, 17.442], [0.393, 4.76, 21.031], [5.502, 1.458, 18.932], [4.103, 10.046, 13.258], [9.466, 9.974, 19.161], [0.446, 3.011, 22.988], [10.244, 1.462, 15.636], [6.846, 3.121, 19.403], [4.392, 4.759, 22.625], [5.688, 10.008, 22.994], [2.762, 6.605, 17.627], [1.59, 6.45, 19.338], [2.927, 1.26, 21.227], [9.528, 6.473, 19.202], [4.392, 8.258, 22.625], [2.957, 10.334, 15.567], [6.76, 4.65, 17.269], [0.09, 1.189, 18.993], [2.923, 4.764, 21.229], [0.445, 6.509, 22.989], [8.187, 6.47, 17.631], [0.398, 1.265, 21.031], [4.393, 1.258, 22.624], [1.181, 1.113, 17.2], [1.52, 3.018, 19.299], [8.176, 1.258, 21.236], [8.142, 3.023, 17.668], [3.246, 3.01, 23.04], [3.246, 6.512, 23.044], [1.414, 4.112, 11.846], [4.692, 8.776, 15.074], [7.832, 9.928, 17.339], [10.463, 4.722, 15.235], [6.109, 6.818, 14.797], [5.171, 10.508, 11.535], [1.949, 5.259, 13.732], [9.466, 10.412, 14.731], [4.016, 8.474, 17.5], [4.156, 2.876, 15.307], [8.095, 1.116, 10.059], [2.838, 2.965, 17.226], [6.764, 9.794, 15.229], [5.496, 4.597, 15.373], [6.641, 7.892, 17.333], [7.36, 5.339, 13.197], [3.082, 1.459, 13.982], [4.213, 6.488, 19.134], [9.386, 4.73, 17.424], [2.878, 7.226, 15.155]]}, "notes_on_the_results": {"known_limit": "Where our DFT code holds a lanthanide's 4f shell in the core, it uses pslibrary's PAW files with an added f projector. That projector was set by agreement with VASP, so a repeat in VASP isn't wholly independent. "}, "run_times": ["melt and quench of 2 cells with the learned potential PET-MAD, 64 runs (164 atoms): 2,172 to 5,386 s each on 4 vCPUs (AMD EPYC, Intel Xeon).", "r²SCAN relaxation in our DFT code, 128 runs (164 atoms): 154 to 1,190 s each on 16 vCPUs (AMD EPYC, Intel Xeon).", "HSE06 single point in our DFT code, 4 runs (164 atoms): 457 to 624 s each on 16 vCPUs (AMD EPYC)."]}